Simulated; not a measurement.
{"series": "Ions by the loss of F from TiHₙF2, in the gas", "what_changes": "the number of H ligands, n", "about": "These values are gathered from the members' own records, and the series may have further members that aren't given here. A pair of members is compared in the methods that have both. The methods disagree on it if two put it in opposite orders, each by more than any stated margin, and it's otherwise too close to tell if one is within that margin. Signs are counted likewise. A percentage is null where the mean size is within the margin. Agreement between methods doesn't show that they're right.", "quantities": [{"quantity": "the threshold at 0 K of dissociative attachment, with the electron on what is lost, in eV", "methods_and_checks": ["A threshold is the least energy that an electron has to bring for the parts at rest, with no barrier or resonance calculated, and a negative one means that the step gives out energy. Single points in PySCF, in a triple-zeta basis with diffuse functions (quadruple zeta for CCSD(T)), on ωB97X-D3(BJ) structures, with a shared spin–orbit shift and, unless the value is vertical, zero-point energy. A member may never have been made. Each ion has the lowest form that any start reached. Other isomers weren't searched for, and may lie lower. Thresholds of attachment aren't checked against measurements."], "members": [{"member": "e⁻ + TiF2 → TiF + F⁻", "ωB97M-V": 3.06, "PBE0-D3(BJ)": 3.04, "r²SCAN-D4": 3.16, "B2GP-PLYP-D3(BJ)": 3.1, "CCSD(T)": 3.24}, {"member": "e⁻ + TiHF2 → TiHF + F⁻", "ωB97M-V": 2.99, "PBE0-D3(BJ)": 3.02, "r²SCAN-D4": 3.18, "B2GP-PLYP-D3(BJ)": 3.02, "CCSD(T)": 3.2}, {"member": "e⁻ + TiH2F2 → TiH2F + F⁻", "note": "In ωB97M-V, TiH2F slid away from the electronic state that it started in.", "ωB97M-V": 2.64, "PBE0-D3(BJ)": 2.75, "r²SCAN-D4": 3.07, "B2GP-PLYP-D3(BJ)": 2.73, "CCSD(T)": 2.85}], "agreement": {"margin": 0.05, "all methods": {"on_each_member's_sign": {"agree": 3, "disagree": 0}, "on_each_pair's_order": {"agree": 2, "disagree": 0, "too_close_to_tell": 1}}, "PBE0-D3(BJ) against ωB97M-V": {"on_each_member's_sign": {"agree": 3, "disagree": 0}, "on_each_pair's_order": {"agree": 2, "disagree": 0, "too_close_to_tell": 1}, "mean_difference": 0.04, "mean_absolute_difference_as_percent_of_the_mean_size": 1.8, "mean_absolute_difference_in_changes_between_members_as_percent_of_their_mean_size": 31.0}, "r²SCAN-D4 against ωB97M-V": {"on_each_member's_sign": {"agree": 3, "disagree": 0}, "on_each_pair's_order": {"agree": 2, "disagree": 0, "too_close_to_tell": 1}, "mean_difference": 0.24, "mean_absolute_difference_as_percent_of_the_mean_size": 8.3, "mean_absolute_difference_in_changes_between_members_as_percent_of_their_mean_size": 78.6}, "B2GP-PLYP-D3(BJ) against ωB97M-V": {"on_each_member's_sign": {"agree": 3, "disagree": 0}, "on_each_pair's_order": {"agree": 3, "disagree": 0}, "mean_difference": 0.0533, "mean_absolute_difference_as_percent_of_the_mean_size": 1.8, "mean_absolute_difference_in_changes_between_members_as_percent_of_their_mean_size": 14.3}, "CCSD(T) against ωB97M-V": {"on_each_member's_sign": {"agree": 3, "disagree": 0}, "on_each_pair's_order": {"agree": 2, "disagree": 0, "too_close_to_tell": 1}, "mean_difference": 0.2, "mean_absolute_difference_as_percent_of_the_mean_size": 6.9, "mean_absolute_difference_in_changes_between_members_as_percent_of_their_mean_size": 7.1}}}, {"quantity": "the threshold at 0 K of dissociative ionisation, in eV", "methods_and_checks": ["A threshold is the least energy that an electron has to bring for the parts at rest, with no barrier or resonance calculated, and a negative one means that the step gives out energy. Single points in PySCF, in a triple-zeta basis with diffuse functions (quadruple zeta for CCSD(T)), on ωB97X-D3(BJ) structures, with a shared spin–orbit shift and, unless the value is vertical, zero-point energy. A member may never have been made. Each ion has the lowest form that any start reached. Other isomers weren't searched for, and may lie lower. The check that follows covers only the members that are marked as within it. On 16 measured thresholds of dissociative ionisation (of halomethanes, three hydrides and three carbonyls), ωB97M-V is off by a mean of 0.25 eV (2.1%), which passes the limit of 3% that was set beforehand, as do its trends."], "members": [{"member": "e⁻ + TiF2 → TiF⁺ + F + 2 e⁻", "ωB97M-V": 13.21, "PBE0-D3(BJ)": 13.26, "r²SCAN-D4": 13.58, "B2GP-PLYP-D3(BJ)": 13.34, "CCSD(T)": 13.51}, {"member": "e⁻ + TiHF2 → TiHF⁺ + F + 2 e⁻", "ωB97M-V": 13.94, "PBE0-D3(BJ)": 13.89, "r²SCAN-D4": 14.11, "B2GP-PLYP-D3(BJ)": 14.02, "CCSD(T)": 14.16}, {"member": "e⁻ + TiH2F2 → TiH2F⁺ (rearranged) + F + 2 e⁻", "note": "TiH2F⁺ has 1 new H–H contact at a bonding distance (0.77 Å). So this value isn't comparable with an intact ion's. ωB97M-V is 0.41 eV from CCSD(T) for this value, so the main value is unsure. CCSD(T) is unsure, since its triples move it by 0.60 eV for this value.", "ωB97M-V": 13.48, "PBE0-D3(BJ)": 13.44, "r²SCAN-D4": 13.96, "B2GP-PLYP-D3(BJ)": 13.55, "CCSD(T)": 13.89}], "agreement": {"margin": 0.05, "all methods": {"on_each_member's_sign": {"agree": 3, "disagree": 0}, "on_each_pair's_order": {"agree": 3, "disagree": 0}}, "PBE0-D3(BJ) against ωB97M-V": {"on_each_member's_sign": {"agree": 3, "disagree": 0}, "on_each_pair's_order": {"agree": 3, "disagree": 0}, "mean_difference": -0.0133, "mean_absolute_difference_as_percent_of_the_mean_size": 0.3, "mean_absolute_difference_in_changes_between_members_as_percent_of_their_mean_size": 13.7}, "r²SCAN-D4 against ωB97M-V": {"on_each_member's_sign": {"agree": 3, "disagree": 0}, "on_each_pair's_order": {"agree": 3, "disagree": 0}, "mean_difference": 0.34, "mean_absolute_difference_as_percent_of_the_mean_size": 2.5, "mean_absolute_difference_in_changes_between_members_as_percent_of_their_mean_size": 42.5}, "B2GP-PLYP-D3(BJ) against ωB97M-V": {"on_each_member's_sign": {"agree": 3, "disagree": 0}, "on_each_pair's_order": {"agree": 3, "disagree": 0}, "mean_difference": 0.0933, "mean_absolute_difference_as_percent_of_the_mean_size": 0.7, "mean_absolute_difference_in_changes_between_members_as_percent_of_their_mean_size": 8.2}, "CCSD(T) against ωB97M-V": {"on_each_member's_sign": {"agree": 3, "disagree": 0}, "on_each_pair's_order": {"agree": 3, "disagree": 0}, "mean_difference": 0.31, "mean_absolute_difference_as_percent_of_the_mean_size": 2.3, "mean_absolute_difference_in_changes_between_members_as_percent_of_their_mean_size": 26.0}}}, {"quantity": "the threshold at 0 K of dissociative attachment, with the electron on what remains, in eV", "methods_and_checks": ["A threshold is the least energy that an electron has to bring for the parts at rest, with no barrier or resonance calculated, and a negative one means that the step gives out energy. Single points in PySCF, in a triple-zeta basis with diffuse functions (quadruple zeta for CCSD(T)), on ωB97X-D3(BJ) structures, with a shared spin–orbit shift and, unless the value is vertical, zero-point energy. A member may never have been made. Each ion has the lowest form that any start reached. Other isomers weren't searched for, and may lie lower. Thresholds of attachment aren't checked against measurements."], "members": [{"member": "e⁻ + TiF2 → TiF⁻ + F", "ωB97M-V": 5.43, "PBE0-D3(BJ)": 5.45, "r²SCAN-D4": 5.72, "B2GP-PLYP-D3(BJ)": 5.54, "CCSD(T)": 5.5}, {"member": "e⁻ + TiHF2 → TiHF⁻ + F", "note": "The quartet of TiHF⁻ lies too close to its doublet to be sure of its spin. In ωB97M-V, TiHF⁻ is a mixture of spins (⟨S²⟩ is 1.05, against 0.75 for a pure doublet), and no energy is corrected for that.", "ωB97M-V": 5.65, "PBE0-D3(BJ)": 5.59, "r²SCAN-D4": 5.81, "B2GP-PLYP-D3(BJ)": 5.82, "CCSD(T)": 5.79}, {"member": "e⁻ + TiH2F2 → TiH2F⁻ + F", "ωB97M-V": 4.81, "PBE0-D3(BJ)": 4.8, "r²SCAN-D4": 5.23, "B2GP-PLYP-D3(BJ)": 5.03, "CCSD(T)": 5.11}], "agreement": {"margin": 0.05, "all methods": {"on_each_member's_sign": {"agree": 3, "disagree": 0}, "on_each_pair's_order": {"agree": 3, "disagree": 0}}, "PBE0-D3(BJ) against ωB97M-V": {"on_each_member's_sign": {"agree": 3, "disagree": 0}, "on_each_pair's_order": {"agree": 3, "disagree": 0}, "mean_difference": -0.0167, "mean_absolute_difference_as_percent_of_the_mean_size": 0.6, "mean_absolute_difference_in_changes_between_members_as_percent_of_their_mean_size": 9.5}, "r²SCAN-D4 against ωB97M-V": {"on_each_member's_sign": {"agree": 3, "disagree": 0}, "on_each_pair's_order": {"agree": 3, "disagree": 0}, "mean_difference": 0.29, "mean_absolute_difference_as_percent_of_the_mean_size": 5.5, "mean_absolute_difference_in_changes_between_members_as_percent_of_their_mean_size": 31.0}, "B2GP-PLYP-D3(BJ) against ωB97M-V": {"on_each_member's_sign": {"agree": 3, "disagree": 0}, "on_each_pair's_order": {"agree": 3, "disagree": 0}, "mean_difference": 0.167, "mean_absolute_difference_as_percent_of_the_mean_size": 3.1, "mean_absolute_difference_in_changes_between_members_as_percent_of_their_mean_size": 13.1}, "CCSD(T) against ωB97M-V": {"on_each_member's_sign": {"agree": 3, "disagree": 0}, "on_each_pair's_order": {"agree": 3, "disagree": 0}, "mean_difference": 0.17, "mean_absolute_difference_as_percent_of_the_mean_size": 3.2, "mean_absolute_difference_in_changes_between_members_as_percent_of_their_mean_size": 27.4}}}]}